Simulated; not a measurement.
{"material": "amorphous Si₂N₂O", "defect": "V in place of Si", "method": "These results are calculated by density functional theory, in the hybrid HSE06 unless a key names another functional. The film is modelled by 6 periodic cells, with no surface, which were chosen from 32 for a low energy, a wide gap and few dangling bonds. First the learned potential PET-MAD-S 1.6 quenched 1 from the melt at about 60 K/ps, with springs to keep hot anions from pairing; learned NEP potentials quenched 5 from the melt at about 4 K/ps and a chosen density, with springs against gas molecules, and the learned PET-MAD-S 1.6 annealed those. r²SCAN then aged each by keeping whichever of over 100 local disturbances lowered it, and r²SCAN+rVV10 relaxed it to zero stress. Plain r²SCAN then relaxed its atoms once more. Each site is a random Si atom of a cell. The film only relaxes about the defect, and isn't melted or annealed with it, so an impurity that was there during growth may be bonded otherwise. Our plane-wave PAW DFT code relaxed each charge at fixed volume and spin, first in r²SCAN (500 eV) from distorted starts and from the neighbouring charges' structures, and then in HSE06 (450 eV) from the best of those, at the k-point (¼, ¼, ¼), with Γ too for the band edges. Spin–orbit coupling and zero-point motion are left out. Charged cells have Kumagai and Oba's correction, and vertical levels that of Gake et al., both in our own code, with the film's dielectric constants from perturbation theory in r²SCAN, at Γ in one to three of its cells.", "known_error": "In our tests, mostly on vacancies, H and main-group guests in oxides and nitrides, a site's thermodynamic level in HSE06 moved by 0.05 eV in VASP at the same structures (root mean square), by 0.2 in a cell four times as large, and by 0.2 with 60% more starts, which moved a mean of six sites by 0.1. Most hardly moved, and a few by 1 eV or more. Those starts moved HSE06's vertical levels by 0.4 eV, and formation energies in both HSE06 and r²SCAN by 0.2, apart from two sites in Si₃N₄. Where we compared them, HSE06's gaps of such cells lay from about 1.5 eV under measured ones (SiO₂ and AlN) to about 1 over (Nb₂O₅), so whether a level near an edge is in a real film's gap isn't settled.", "check_against_measurements": "We found no measured level of an identified defect in an amorphous nitride. In HSE06, eleven vertical levels in amorphous oxides were 0.9 eV from measured absorption, photoemission and detrapping energies (root mean square), which misses our bar of 0.6, though an absorption also has the attraction that these leave out. The error in a change was 1.2 eV, against 2.1 for predicting none. HSE06's thermodynamic levels in two silicate glasses failed against redox potentials in melts: under 80% of pairs were in order, and changes were worse than predicting none. A melt compensates each charge and these cells don't, and the errors follow the defect's charge, by about 1 eV for each unit.", "definitions": "A level is the Fermi level at which two relaxed charges are equal in energy, whatever barrier lies between them. A vertical level keeps the atoms of its first charge, and has no attraction between electron and hole. Each method's edges are its own highest filled and lowest empty levels of the same cell with nothing added. They can be tail states, and they and the film's own traps can lie on the miscoordinated atoms that a fast quench leaves. U is the level at which a charge gains an electron less that at which it loses one. It is given only at sites where every carrier is on or beside the defect, and the spin on the V changes in both steps with no bond between anions made or broken, so its mean needn't be the difference of the mean levels. A carrier counts as spread if under about half of it lies in a sphere of 15 atoms' volume. So small a cell can't hold a shallow, hydrogen-like state. A state with no unpaired electron is spin-restricted. Each method has its own state of each charge, which is the lowest that it found, except that one with a spread carrier has to be 0.7 eV lower to count, and one with a carrier trapped elsewhere 0.5 eV. Charges that weren't tried can be lower, as the film itself can trap further carriers. A bond is any contact within 0.45 Å of the covalent radii's sum that no third atom bridges at over 80°. Formation energies have the Fermi level at the method's own valence edge, and exchange atoms with bcc V and Si. They leave out what the glass itself gained, where undoing the defect shows a gain. If the V held all the change, its formal valence would be the charge plus 4. An atom's spin or share is that in its Voronoi cell.", "charges_tried": ["+1", "0", "−1", "−2"], "site": "2 of 6", "place_angstrom": [2.31, 10.43, 2.49], "bonds_of_the_Si_that_was_there_in_r2scan": "O at 1.62, O at 1.65, N at 1.71, N at 1.76 Å", "the_host_cells_atoms_by_number_of_bonds_in_r2scan": {"N": {"3": 44}, "O": {"2": 21, "3": 1}, "Si": {"4": 43, "5": 1}}, "structure_before_relaxing_made_from_the_r2scan_host": {"lattice_angstrom": [[11.263, -0.016, 0.034], [-0.017, 10.903, 0.056], [0.034, 0.056, 10.665]], "positions_angstrom": {"N1": [6.02, 0.72, 3.54], "N2": [8.65, 7.94, 7.77], "N3": [4.71, 7.51, 4.01], "N4": [7.74, 3.04, 8.18], "N5": [6.32, 3.41, 5.76], "N6": [2.37, 7.29, 5.45], "N7": [6.5, 10.7, 0.97], "N8": [9.62, 5.68, 1.91], "N9": [10.69, 3.6, 8.2], "N10": [6.73, 6.62, 5.93], "N11": [1.25, 10.53, 1.09], "N12": [2.36, 8.03, 0.31], "N13": [1.79, 3.39, 8.07], "N14": [4.74, 6.95, 9.86], "N15": [2.64, 7.97, 8.29], "N16": [6.69, 5.69, 8.48], "N17": [4.61, 8.49, 6.54], "N18": [7.08, 6.24, 0.83], "N19": [3.99, 10.61, 2.2], "N20": [11.16, 1.14, 9.6], "N21": [6.16, 3.87, 10.51], "N22": [10.05, 3.63, 3.53], "N23": [0.13, 8.1, 6.72], "N24": [7.45, 0.67, 6.04], "N25": [9.88, 1.01, 4.5], "N26": [3.45, 3.3, 0.99], "N27": [0.91, 2.76, 0.24], "N28": [10.05, 10.53, 7.37], "N29": [9.3, 9.41, 5.38], "N30": [0.41, 9.38, 9.29], "N31": [7.08, 8.58, 10.02], "N32": [9.05, 10.04, 9.87], "N33": [0.37, 3.45, 5.36], "N34": [3.88, 5.75, 7.33], "N35": [4.93, 4.99, 4.56], "N36": [2.87, 6.47, 2.73], "N37": [0.07, 6.18, 4.13], "N38": [4.34, 9.75, 10.13], "N39": [4.14, 2.52, 3.79], "N40": [4.3, 4.11, 8.98], "N41": [4.5, 10.82, 5.25], "N42": [9.05, 2.83, 6.14], "N43": [6.81, 9.15, 4.66], "N44": [0.33, 7.7, 1.61], "O45": [0.87, 5.58, 6.73], "O46": [2.13, 9.99, 6.81], "O47": [8.67, 4.71, 10.08], "O48": [5.34, 8.25, 1.4], "O49": [2.15, 9.01, 3.32], "O50": [10.62, 1.09, 1.84], "O51": [9.45, 7.24, 10.31], "O52": [1.65, 5.37, 0.57], "O53": [4.24, 11.06, 7.78], "O54": [6.55, 0.19, 8.98], "O55": [9.15, 7.69, 3.39], "O56": [7.66, 3.94, 2.01], "O57": [3.64, 3.22, 6.32], "O58": [5.13, 4.85, 2.14], "O59": [8.9, 5.35, 7.1], "O60": [8.79, 10.11, 2.89], "O61": [8.21, 1.54, 2.19], "O62": [2.38, 0.68, 3.57], "O63": [4.5, 1.57, 9.88], "O64": [5.68, 2.27, 1.63], "O65": [7.86, 5.13, 4.17], "O66": [1.39, 3.97, 2.74], "Si67": [9.17, 3.78, 7.54], "Si68": [4.98, 9.83, 1.1], "Si69": [5.76, 7.96, 5.31], "Si70": [3.78, 10.08, 6.59], "Si71": [7.27, 4.25, 9.29], "Si72": [7.35, 10.28, 10.2], "Si73": [10.47, 6.95, 2.75], "Si74": [4.16, 0.69, 3.67], "Si75": [7.44, 2.35, 6.53], "Si76": [3.55, 8.22, 9.74], "Si77": [7.74, 6.49, 7.34], "Si78": [1.84, 6.79, 1.35], "Si79": [8.65, 8.37, 9.45], "Si80": [8.77, 5.95, 0.44], "Si81": [2.97, 7.76, 3.92], "Si82": [6.52, 4.7, 1.21], "Si83": [4.6, 3.12, 10.29], "Si84": [6.26, 10.78, 5.0], "Si85": [4.7, 3.4, 5.12], "Si86": [1.82, 3.86, 1.15], "Si87": [3.39, 7.29, 6.86], "Si88": [8.44, 8.99, 4.02], "Si89": [8.8, 4.58, 2.96], "Si90": [10.44, 10.63, 9.03], "Si91": [3.3, 4.08, 7.65], "Si92": [0.54, 2.77, 9.19], "Si93": [6.69, 1.04, 2.08], "Si94": [9.17, 0.13, 5.87], "Si95": [4.92, 0.19, 9.16], "Si96": [4.42, 5.98, 3.3], "Si97": [4.96, 5.7, 8.7], "Si98": [6.57, 5.06, 5.15], "Si99": [0.39, 1.11, 0.57], "Si100": [9.43, 0.71, 2.86], "Si101": [6.05, 7.44, 0.16], "Si102": [0.29, 4.42, 3.88], "Si103": [0.62, 4.0, 6.96], "Si104": [0.92, 8.96, 0.34], "Si105": [0.73, 6.83, 5.68], "Si106": [1.29, 8.92, 7.8], "Si107": [9.85, 8.82, 6.84], "Si108": [4.48, 3.11, 2.29], "Si109": [10.15, 2.64, 4.91], "V110": [2.31, 10.43, 2.49]}}, "gap_in_hse06_ev": 4.63, "gap_in_r2scan_ev": 3.67, "levels": [{"charges": "+1/0", "above_valence_edge_in_hse06_ev": 1.05, "below_conduction_edge_in_hse06_ev": 3.58, "above_valence_edge_in_r2scan_ev": 0.72}, {"charges": "0/−1", "above_valence_edge_in_hse06_ev": 1.85, "below_conduction_edge_in_hse06_ev": 2.78, "above_valence_edge_in_r2scan_ev": 1.52}, {"charges": "−1/−2", "above_valence_edge_in_hse06_ev": 3.98, "below_conduction_edge_in_hse06_ev": 0.65, "above_valence_edge_in_r2scan_ev": 3.42}], "vertical_levels": [{"from_charge": "+1", "to_charge": "0", "above_valence_edge_in_hse06_ev": 2.89, "below_conduction_edge_in_hse06_ev": 1.73}, {"from_charge": "0", "to_charge": "−1", "above_valence_edge_in_hse06_ev": 2.77, "below_conduction_edge_in_hse06_ev": 1.86}, {"from_charge": "−1", "to_charge": "0", "above_valence_edge_in_hse06_ev": 0.98, "below_conduction_edge_in_hse06_ev": 3.65}, {"from_charge": "−1", "to_charge": "−2", "above_valence_edge_in_hse06_ev": 5.07, "below_conduction_edge_in_hse06_ev": -0.44, "notes_on_hse06": ["Here it lies within the conduction band."]}, {"from_charge": "−2", "to_charge": "−1", "above_valence_edge_in_hse06_ev": 2.91, "below_conduction_edge_in_hse06_ev": 1.72}], "u_by_charge_in_hse06_ev": {"0": 0.8, "−1": 2.13}, "gained_by_the_glass_itself_in_hse06_ev": 0.24, "gained_by_the_glass_itself_in_r2scan_ev": 0.26, "states_in_hse06": [{"charge": "+1", "unpaired_electrons": 0, "lowest_of_the_charges_tried_at_fermi_levels": "below 1.05 eV", "formation_energy_in_r2scan_ev": 0.18, "correction_included_in_hse06_ev": 0.33, "bonds_of_the_added_V": "O at 1.56, O at 1.77, N at 1.84, N at 1.85 Å", "unpaired_electrons_tried_in_either_method": [0, 2], "starts": {"HSE06": 1, "r²SCAN": 14}, "largest_force_ev_per_angstrom": 0.017, "relaxed_positions_of_atoms_that_moved_over_0.15_angstrom": {"N1": [6.27, 0.67, 3.57], "N11": [1.21, 10.53, 0.92], "N19": [4.01, 10.75, 2.28], "O49": [2.23, 9.04, 3.51], "O62": [1.83, 0.8, 3.31], "Si74": [4.56, 0.69, 3.68], "Si84": [6.39, 10.72, 5.07]}}, {"charge": "0", "unpaired_electrons": 1, "carriers": "on or beside the defect", "lowest_of_the_charges_tried_at_fermi_levels": "above 1.05 eV and below 1.85 eV", "formation_energy_in_r2scan_ev": 0.89, "bonds_of_the_added_V": "O at 1.80, O at 1.80, N at 1.86, N at 1.88 Å", "atoms_with_most_spin": [{"atom": "V110", "spin": 0.98}], "unpaired_electrons_tried_in_either_method": [1, 3], "starts": {"HSE06": 1, "r²SCAN": 16}, "largest_force_ev_per_angstrom": 0.042, "relaxed_positions_of_atoms_that_moved_over_0.15_angstrom": {"N1": [6.35, 0.62, 3.66], "N11": [1.16, 10.52, 0.86], "N19": [4.15, 10.54, 2.44], "N24": [7.57, 0.63, 6.17], "N35": [4.96, 4.84, 4.34], "N36": [2.79, 6.59, 2.79], "N39": [4.08, 2.16, 3.92], "N41": [4.74, 10.73, 5.41], "N43": [6.9, 9.04, 4.76], "O49": [2.22, 9.21, 3.62], "O53": [4.21, 10.98, 7.91], "O56": [7.46, 4.01, 2.18], "O58": [5.07, 5.44, 1.86], "O62": [2.36, 1.36, 2.3], "O64": [5.39, 2.0, 1.71], "Si70": [3.86, 10.0, 6.68], "Si74": [4.67, 0.53, 3.84], "Si82": [6.41, 4.81, 1.26], "Si84": [6.49, 10.67, 5.18], "Si108": [3.8, 2.24, 2.24], "V110": [2.28, 10.46, 2.34]}}, {"charge": "−1", "unpaired_electrons": 2, "carriers": "on or beside the defect", "lowest_of_the_charges_tried_at_fermi_levels": "above 1.85 eV and below 3.98 eV", "formation_energy_in_r2scan_ev": 2.41, "correction_included_in_hse06_ev": 0.13, "bonds_of_the_added_V": "O at 1.85, O at 1.90, N at 1.94, N at 1.94 Å", "atoms_with_most_spin": [{"atom": "V110", "spin": 1.85}], "unpaired_electrons_tried_in_either_method": [0, 2], "starts": {"HSE06": 1, "r²SCAN": 23}, "largest_force_ev_per_angstrom": 0.022, "relaxed_positions_of_atoms_that_moved_over_0.15_angstrom": {"N1": [6.35, 0.66, 3.68], "N11": [1.02, 10.48, 0.87], "N19": [4.18, 10.52, 2.49], "N24": [7.57, 0.64, 6.18], "N26": [3.48, 3.45, 1.07], "N35": [4.95, 4.83, 4.33], "N38": [4.35, 9.78, 10.3], "N39": [4.04, 2.14, 3.9], "N41": [4.75, 10.76, 5.44], "N43": [6.9, 9.05, 4.75], "O49": [2.16, 9.13, 3.72], "O53": [4.21, 10.96, 7.93], "O56": [7.46, 4.01, 2.17], "O58": [5.08, 5.46, 1.86], "O62": [2.35, 1.39, 2.08], "O64": [5.39, 2.01, 1.69], "Si68": [5.06, 9.78, 1.24], "Si70": [3.86, 10.0, 6.68], "Si74": [4.65, 0.52, 3.83], "Si82": [6.42, 4.81, 1.26], "Si84": [6.49, 10.69, 5.18], "Si85": [4.68, 3.28, 5.02], "Si108": [3.77, 2.21, 2.19]}}, {"charge": "−2", "unpaired_electrons": 3, "carriers": "on or beside the defect", "lowest_of_the_charges_tried_at_fermi_levels": "above 3.98 eV", "formation_energy_in_r2scan_ev": 5.83, "correction_included_in_hse06_ev": 0.75, "bonds_of_the_added_V": "O at 1.91, N at 1.99, O at 2.03, N at 2.09 Å", "atoms_with_most_spin": [{"atom": "V110", "spin": 2.68}], "other_minima": [{"uncorrected_energy_over_this_in_hse06_ev": 0.72, "unpaired_electrons": 1}], "unpaired_electrons_tried_in_either_method": [1, 3], "starts": {"HSE06": 2, "r²SCAN": 25}, "largest_force_ev_per_angstrom": 0.033, "relaxed_positions_of_atoms_that_moved_over_0.15_angstrom": {"N1": [6.3, 0.64, 3.64], "N5": [6.25, 3.27, 5.65], "N6": [2.39, 7.09, 5.54], "N10": [6.65, 6.48, 5.96], "N11": [0.82, 10.41, 0.93], "N19": [4.05, 10.83, 2.31], "N27": [0.82, 2.93, 0.16], "N35": [4.93, 4.79, 4.29], "N39": [3.91, 2.1, 3.8], "N41": [4.72, 10.71, 5.37], "N43": [6.91, 9.04, 4.73], "O45": [0.72, 5.56, 6.75], "O49": [2.4, 9.17, 3.93], "O50": [10.65, 1.28, 1.87], "O56": [7.45, 4.01, 2.15], "O58": [5.04, 5.43, 1.82], "O62": [2.06, 1.43, 1.81], "O64": [5.43, 2.07, 1.66], "Si74": [4.6, 0.53, 3.8], "Si81": [3.01, 7.74, 4.08], "Si82": [6.4, 4.8, 1.24], "Si84": [6.47, 10.68, 5.13], "Si85": [4.6, 3.23, 4.93], "Si98": [6.48, 4.95, 5.08], "Si99": [0.58, 1.19, 0.68], "Si108": [3.68, 1.93, 2.03], "V110": [2.02, 10.41, 2.52]}}]}